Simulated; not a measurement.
{"formula": "KMgZnCl5", "space_group": "C2/c", "property": "spin–orbit splittings at the band edges", "method": {"name": "r²SCAN with spin–orbit coupling", "program": "dft", "known_error": "In our tests on 11 semiconductors with no atom heavier than tellurium, r²SCAN's split-off energies were typically 5% under the measured ones (in Carrier and Wei, arXiv:cond-mat/0403409), while its gaps are usually too narrow, and its spin splittings have had only one test against measurement (Sakano et al., arXiv:1205.3005)."}, "notes": ["The bands, and so the gap, were made self-consistent with spin–orbit coupling, with no atom moved.", "The crystal has an inversion, which with time reversal keeps every level twofold, so no band's spins are split.", "Coordinates of k are in the reciprocal axes of the conventional cell.", "The remaining notes are on the crystal's structure and ground state.", "The gap of a halide in r²SCAN+rVV10 is typically 25 to 35% too narrow, by our tests."], "structure": {"cell": {"a": 8.453, "b": 11.282, "c": 9.009, "beta": 111.94}, "sites": [["K", "4e", 0, 0.3447, 0.25], ["Mg", "4a", 0, 0, 0], ["Zn", "4e", 0, 0.6867, 0.25], ["Cl", "4e", 0, 0.073, 0.25], ["Cl", "8f", 0.1161, 0.2028, 0.6082], ["Cl", "8f", 0.1895, 0.4297, 0.9417]], "relaxed_in": "r²SCAN+rVV10", "starting_structure": "a calculated one from the Alexandria database"}, "values": {"r²SCAN_gap_without_the_coupling_eV": 5.28, "r²SCAN_gap_with_the_coupling_eV": 5.27, "valence_top_at": "near k = (0, 0.17, 0)", "conduction_bottom_at": "Γ", "valence_spin_splitting_meV": 0, "valence_spin_splitting_coefficient_α_eV_Å": 0, "conduction_spin_splitting_meV": 0, "conduction_spin_splitting_coefficient_α_eV_Å": 0}, "ground_state": {"method": "r²SCAN+rVV10", "program": "dft", "energy_above_hull_meV_per_atom": 9, "magnetic_order": "none"}, "notes_on_the_results": {"notes": ["Without the coupling, neither edge is a threefold level that lies clear of the other bands, so no split-off energy is given."]}, "run_times": {"this_property": ["r²SCAN single point (16 atoms, 24 k-points): 17 s on 4 vCPUs (Intel Xeon).", "r²SCAN single point (16 atoms, 96 k-points): 10 s on 16 vCPUs (Intel Xeon).", "r²SCAN single point with band energies, 2 runs (16 atoms, 24 k-points): 10 s (bands at 72 k-points) and 12 s (bands at 29 k-points) on 16 vCPUs.", "r²SCAN single point with band energies (16 atoms, 24 k-points, bands at 15 k-points): 20 s on 4 vCPUs (Intel Xeon).", "r²SCAN+SOC single point with band energies (16 atoms, 24 k-points, with a search for the band edges over many further k-points): 23 s on 16 vCPUs (Intel Xeon).", "Together these used 17 vCPU-minutes."]}}